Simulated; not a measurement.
{"material": "Pm-3m ScPd₃(111) on C2/m Pt₃Si(11-1)", "family": "joints between two conductors", "design": {"substrate": "Pt3Si", "film": "ScPd3", "fit": 1}, "method": "One abrupt interface between two stoichiometric slabs in vacuum, at 0 K, with the film strained to the substrate. Each crystal was relaxed beforehand in r²SCAN+rVV10 in VASP. The learned potential PET-MAD ranked its faces and endings, and with D3 chose the arrangement, and but for a ferromagnet set the film's thinning and inner displacements and each slab's far face, which DFT holds as they are. r²SCAN+rVV10 in our DFT code (PAW, 480 eV, dipole correction) relaxed up to 6 Å on each side of the interface, and the same atoms of each slab alone, for up to three pairs of endings. The values are those of the pair with the highest work of separation less what its two cuts cost in the potential.", "check_against_measurements": {"summary": "The works were compared with published values for 30 pairs. The 6 pairs of solid elements, whose values rest on estimated surface energies, were 0.27 J/m² off (root mean square), but the 24 of a metal on a carbide, nitride or boride, mostly measured as liquid drops and then raised by 28% (the median by which the solid metals' calculated surface energies exceed their liquids' measured surface tensions), were 1.3 J/m² too high on average, and their differences hardly beat predicting none (1.15 against 1.26 J/m²). The work functions of 41 faces, nearly all of elements, were 0.31 eV off, and 0.11 eV too low on average. Works between other compounds, and the distance, are unchecked. About a fifth of the library was added after this comparison: most of its magnets, ordered alloys and semimetals, every crystal of over 24 atoms, and those with Pr, Nd or a noble gas.", "properties": {"work of separation": {"bar": "missed, with an error in a change of 1.18 J/m², against a bar of 0.45 and 1.44 for predicting no change", "least_change_taken_as_resolved": "1.45 J/m²"}, "contact potential": {"bar": "missed, with an error in a change of 0.41 eV, against a bar of 0.30 and 0.82 for predicting no change", "least_change_taken_as_resolved": "0.45 eV"}}}, "known_limit": "Where a line on other endings gives only their values, their warnings weren't printed. Such an ending may have a field, charge in its bands, next to no gap or rearranged atoms, as about half of those in a test of junctions did.", "warnings": ["Nothing tests whether the two crystals would react, or whether this interface could be grown. Other faces, endings or oxygen contents can give very different values."], "substrate": {"formula": "Pt3Si", "space_group": "C2/m", "lattice_lengths_A": [7.682, 7.844, 5.382], "face": "(11-1)", "cells_in_the_ending": 1, "outer_planes_before_relaxing": "Pt₂Si, Pt at 0.8 Å, Pt at 2.0 Å, Pt₂Si at 2.7 Å", "bare_work_function_eV": 5.47}, "film": {"formula": "ScPd3", "space_group": "Pm-3m", "lattice_lengths_A": [3.966, 3.966, 3.966], "face": "(111)", "cells_in_the_ending": 1, "outer_planes_before_relaxing": "ScPd₃, ScPd₃ at 2.3 Å", "bare_work_function_eV": 4.53}, "fit": "1 cell of ScPd₃(111) on 1 of Pt₃Si(11-1), with [1-10] along [1-10], in 26.7 Å² and 48 atoms; the film is strained by +0.4% and −2.3% in the plane and +0.9% along its normal", "values": {"work_of_separation_J_per_m2": 3.98, "shortest_distance_across_A": 2.4, "contact_potential_eV": -0.94}, "standard_errors": {"work_of_separation_J_per_m2": 0.07, "contact_potential_eV": 0.04, "shortest_distance_across_A": 0.04}, "definitions": {"work_of_separation_J_per_m2": "The energy to part the interface into two relaxed slabs, with the film still strained.", "shortest_distance_across_A": "The shortest distance between an atom of the substrate and one of the film.", "contact_potential_eV": "The film's work function less the substrate's, on the bare faces that join.", "standard_errors": "Rough allowances for tied endings, a field in a slab or charge in r²SCAN's bands. They aren't statistical, and leave out the method's own error."}, "search": ["the learned potential PET-MAD, with D3's dispersion, relaxed 32 placings of 2 pairs of endings, and has a work of separation of 4.01 J/m² for this one", "Pt₃Si ends, before relaxing and in one cell of its face, in Pt₂Si, Pt at 0.8 Å, Pt at 2.0 Å, Pt₂Si at 2.7 Å", "ScPd₃ ends, before relaxing and in one cell of its face, in ScPd₃, ScPd₃ at 2.3 Å"], "other_endings": ["in the same DFT with Pt₃Si ending in Pt, Pt₂Si at 0.7 Å, Pt₂Si at 2.5 Å, which ranks 0.02 J/m² behind: contact potential −0.85 eV and work of separation 3.83 J/m²", "another pair of endings ties with the first, in this ranking or in the potential's alone, so its values could have come first"], "bonding": "shortest distance across 2.40 Å (Pd–Si, the film's atom first); contacts within 1.17 times their covalent radii and 0.7 Å of both atoms' shortest: Pd–Si 11.2 per nm² at 2.40–2.52 Å, Sc–Pt 11.2 per nm² at 2.67–3.31 Å, Pd–Pt 22.5 per nm² at 2.71–3.02 Å", "structure": {"cell_A": [[5.489, 0.0, 0.0], [2.684, 4.866, 0.0], [0.0, 0.0, 38.4]], "symbols": "Pt Si Pt Pt Pt Pt Si Pt Pt Si Pt Pt Pt Pt Si Pt Pt Si Pt Pt Pt Pt Si Pt Sc Pd Pd Pd Sc Pd Pd Pd Sc Pd Pd Pd Sc Pd Pd Pd Sc Pd Pd Pd Sc Pd Pd Pd", "substrate_atoms": 24, "positions_from_the_learned_potential_A": [[0.74, 0.55, 6.71], [4.0, 1.02, 6.84], [5.32, 3.17, 7.03], [2.53, 2.89, 7.18], [2.67, 0.45, 8.71], [5.41, 0.14, 9.26], [6.57, 2.35, 9.03], [4.17, 2.69, 9.52], [6.25, 3.85, 10.97], [3.87, 4.34, 11.21], [2.31, 1.57, 11.22], [5.03, 1.31, 11.79], [2.68, 3.6, 13.07], [5.39, 3.37, 13.62], [3.85, 0.62, 13.66], [1.5, 1.08, 13.86], [3.53, 2.26, 15.41], [6.64, 2.69, 15.66], [7.84, 4.84, 15.56], [5.0, 4.46, 16.26], [5.54, 1.88, 17.59], [2.79, 1.67, 17.98], [4.0, 3.8, 18.32], [7.11, 4.21, 18.07], [1.34, 2.42, 31.63], [5.41, 4.84, 31.69], [2.69, 4.84, 31.69], [4.08, 2.44, 31.69], [4.06, 4.03, 29.44], [5.46, 1.6, 29.42], [2.72, 1.6, 29.42], [6.8, 4.03, 29.41], [4.09, 0.77, 27.12], [2.69, 3.2, 27.12], [5.43, 3.2, 27.12], [1.34, 0.77, 27.12], [1.32, 2.39, 24.81], [5.41, 4.82, 24.81], [2.67, 4.82, 24.81], [4.07, 2.39, 24.81], [4.05, 4.01, 22.49], [5.44, 1.57, 22.49], [2.68, 1.54, 22.54], [6.78, 4.0, 22.54], [4.06, 0.8, 20.29], [2.65, 3.13, 20.34], [5.46, 3.18, 20.15], [1.29, 0.72, 20.06]], "relaxed_positions_A": [[0.74, 0.55, 6.71], [4.0, 1.02, 6.84], [5.32, 3.17, 7.03], [2.53, 2.89, 7.18], [2.67, 0.45, 8.71], [5.41, 0.14, 9.26], [6.57, 2.35, 9.03], [4.17, 2.69, 9.52], [6.25, 3.85, 10.97], [3.87, 4.34, 11.21], [2.31, 1.57, 11.22], [5.03, 1.31, 11.79], [2.68, 3.6, 13.07], [5.39, 3.36, 13.61], [3.86, 0.6, 13.66], [1.5, 1.08, 13.84], [3.55, 2.24, 15.41], [6.67, 2.68, 15.66], [7.87, 4.82, 15.56], [5.03, 4.46, 16.24], [5.53, 1.9, 17.57], [2.78, 1.64, 17.97], [4.02, 3.77, 18.33], [7.16, 4.23, 18.08], [1.33, 2.42, 31.65], [5.41, 4.84, 31.7], [2.69, 4.84, 31.7], [4.07, 2.44, 31.71], [4.05, 4.03, 29.45], [5.45, 1.6, 29.43], [2.71, 1.6, 29.43], [6.8, 4.03, 29.43], [4.08, 0.77, 27.14], [2.68, 3.2, 27.14], [5.43, 3.2, 27.14], [1.34, 0.77, 27.14], [1.32, 2.39, 24.83], [5.41, 4.82, 24.83], [2.66, 4.82, 24.83], [4.06, 2.39, 24.83], [4.05, 4.0, 22.51], [5.44, 1.56, 22.5], [2.68, 1.54, 22.55], [6.77, 4.0, 22.55], [4.05, 0.78, 20.3], [2.65, 3.11, 20.35], [5.47, 3.17, 20.15], [1.28, 0.71, 20.05]], "largest_force_eV_per_A": 0.015}, "run_times": ["structure search with the learned potential PET-MAD and D3 (48 atoms): 144 s on 16 vCPUs (AMD EPYC).", "r²SCAN+rVV10 relaxation of a slab in our DFT code, 5 runs (24 to 48 atoms): 21 to 139 s each on 16 vCPUs (AMD EPYC, Intel Xeon).", "r²SCAN+rVV10 single point of a slab in our DFT code, 5 runs (24 to 48 atoms): 31 to 235 s each on 16 vCPUs (AMD EPYC, Intel Xeon)."]}